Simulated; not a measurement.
{"formula": "ScPd12In3", "space_group": "P4/mmm", "property": "orbital make-up of the electronic states", "method": {"name": "r²SCAN, with Löwdin's projections of the states", "program": "our DFT code", "known_error": "In our tests on 61 crystals, our DFT code and VASP agreed within 0.05 eV on a centre and 1 point on a share nine times in ten, but another choice of orbitals often changes a share by 10 to 60% of itself, and typically moves a centre by 0.1 eV, or by 0.3 for an early metal's d and 0.7 for a metal's p."}, "notes": ["Our DFT code projects the states on free atoms' orbitals, made orthogonal by Löwdin's method, and our own script averages over energy, so counts and shares are approximate.", "A shell's centre is the mean energy of the middle 80% of its filled states, over all its element's atoms, and its marks are the means around their 10% and 90% points. Its count includes its share of the bonds, so a formally empty shell has one too.", "Energies are from the Fermi level, and states are counted down to −12 eV, or −17 for Sc 3d, In 5s and In 5p. A shell may have gaps between its marks, so its centre is a mean and needn't be a level. Weight in a distant band can pull a mark far out, and the centre too.", "Densities of states are of both spins, and are converged to about 5%, except beside narrow peaks and in dips. Those at the Fermi level are averaged over about 0.1 eV, so beside a steep edge they take in its tail.", "The rest of the states lies in shells that aren't named, such as most elements' outer s, or in no orbital, as between the atoms. Most metals' empty p shells aren't projected on, so their neighbours' counts and shares take in part of that weight.", "The d shell of Sc is wide enough to take in part of the neighbours' states, so its weight in the filled states and at the Fermi level can be too high.", "These states are calculated without spin–orbit coupling, which would split In 5p."], "values": {"filled_shells": {"Sc 3d": {"electrons_per_atom": 1.7, "centre_eV": -2.46, "lower_mark_eV": -4.4, "upper_mark_eV": -0.5}, "Pd 4d": {"electrons_per_atom": 9.3, "centre_eV": -2.52, "lower_mark_eV": -4.2, "upper_mark_eV": -0.8}, "In 5s": {"electrons_per_atom": 1.1, "centre_eV": -5.83, "lower_mark_eV": -7.7, "upper_mark_eV": -0.5}, "In 5p": {"electrons_per_atom": 1.9, "centre_eV": -3.62, "lower_mark_eV": -5.6, "upper_mark_eV": -1.1}}, "states_at_the_fermi_level_per_eV_per_atom": 0.7, "mean_states_per_eV_per_atom_in_ranges_from_the_fermi_level": {"−1.5 to 0 eV": 1.3, "−0.3 to 0 eV": 1.03, "0 to 0.3 eV": 0.43, "0 to 1.5 eV": 0.24}, "shares_at_the_fermi_level_percent": {"Pd 4d": 75, "In 5s": 5, "In 5p": 4, "Sc 3d": 3, "the rest": 13}, "states_at_the_fermi_level_per_eV_per_atom_of_its_element": {"Sc 3d": 0.36, "Pd 4d": 0.7, "In 5s": 0.18, "In 5p": 0.16}}, "structure": {"cell": {"a": 3.99, "c": 15.996}, "sites": [["Sc", "1a", 0, 0, 0], ["Pd", "1c", 0.5, 0.5, 0], ["Pd", "1d", 0.5, 0.5, 0.5], ["Pd", "2h", 0.5, 0.5, 0.2479], ["Pd", "4i", 0, 0.5, 0.1233], ["Pd", "4i", 0, 0.5, 0.3744], ["In", "1b", 0, 0, 0.5], ["In", "2g", 0, 0, 0.2501]], "relaxed_in": "r²SCAN", "starting_structure": "a calculated one from the Alexandria database"}, "ground_state": {"method": "r²SCAN", "program": "our DFT code", "energy_above_hull_meV_per_atom": 17, "magnetic_order": "none"}, "notes_on_the_results": {"notes": ["Within 1.5 eV of the Fermi level the density of states, per eV and atom and averaged over about 0.1 eV, is highest (2.69) at the lower end of that range. Within 1.5 eV of the Fermi level it is lowest (0.14) at +0.65 eV."]}, "run_times": {"this_property": ["Our DFT code, r²SCAN single point with density of states (16 atoms, 243 k-points, 1,445-point k-mesh for the density of states): 68 s on 16 vCPUs (Intel Xeon)."]}}